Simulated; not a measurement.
{"formula": "RbMg2Cd2As3", "space_group": "R-3m", "property": "effective masses", "method": {"name": "r²SCAN+rVV10 without spin–orbit coupling or phonons, as the bare bands' conductivity masses, averaged over each edge's carriers at 300 K", "program": "The DFT code and BoltzTraP2 26.3.1", "known_error": "In our tests against HSE06 with spin–orbit coupling, r²SCAN's mean masses were 8% off for the electrons of 12 semiconductors and 13% off for the holes of nine, which were mostly too light."}, "notes": ["A carrier's mass is the harmonic mean over directions.", "The distance to the next band is the least at one k-point, among the states within 0.1 eV of the edge.", "Spin–orbit coupling splits a degenerate valence top, and can make the holes' density-of-states mass lighter."], "caution": "The crystal's structure or ground state is in some doubt; see the notes after the results.", "values": {"electron_mass_mₑ": 0.085, "electron_masses_by_direction_mₑ": {"in the ab plane": 0.067, "along c": 0.18}, "electron_density_of_states_mass_mₑ": 0.084, "effective_density_of_conduction_states_at_300_K_per_cm3": 6.1e+17, "conduction_bottom_at": "Γ", "distance_to_the_next_conduction_band_eV": 0.22, "hole_mass_mₑ": 0.4, "hole_masses_by_direction_mₑ": {"in the ab plane": 0.28, "along c": 2.3}, "hole_density_of_states_mass_mₑ": 0.92, "effective_density_of_valence_states_at_300_K_per_cm3": 2.2e+19, "valence_top_at": "Γ", "distance_to_the_next_valence_band_eV": 0.0}, "structure": {"cell": {"a": 4.438, "c": 36.682}, "sites": [["Rb", "3a", 0, 0, 0], ["Mg", "6c", 0, 0, 0.1974], ["Cd", "6c", 0, 0, 0.4143], ["As", "3b", 0, 0, 0.5], ["As", "6c", 0, 0, 0.2679]], "relaxed_in": "r²SCAN+rVV10", "starting_structure": "a calculated one, made by putting other elements into a structure from the Materials Project or the Crystallography Open Database and relaxing it with the learned potential PET-OMat"}, "ground_state": {"method": "r²SCAN+rVV10", "program": "dft", "energy_above_hull_meV_per_atom": 0, "magnetic_order": "none"}, "notes_on_the_results": {"notes": ["Two bands meet at the valence top, to within 5 meV.", "The remaining notes are on the crystal's structure and ground state.", "At its size, the gap in r²SCAN+rVV10 is typically 20 to 40% too narrow, by our tests, and can be under half the real one."]}, "run_times": {"this_property": ["r²SCAN+rVV10 single point with band energies (8 atoms, 98 k-points, bands at 42 k-points): 15 s on 4 vCPUs (Intel Xeon).", "r²SCAN+rVV10 single point with band energies, 5 runs (8 atoms, 98 k-points): from 6 s (bands at 100 k-points) to 13 s (bands at 320 k-points) on 16 vCPUs, summing to 43 s.", "BoltzTraP2, band interpolation and Boltzmann transport (8 atoms, 6 bands, 340 irreducible k-points): 15 s on 4 vCPUs (AMD EPYC).", "Together these used 13 vCPU-minutes."]}}